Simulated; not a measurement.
{"series": "GaN with 12 Mg on cation sites and 12 X on cation sites, in a cell of 48 formula units, stress-free", "what_changes": "the element X", "about": "These values are gathered from the members' own records, and the series may have further members that aren't given here. A pair of members is compared in the methods that have both. The methods disagree on it if two put it in opposite orders, each by more than any stated margin, and it's otherwise too close to tell if one is within that margin. Signs are counted likewise. A percentage is null where the mean size is within the margin. Agreement between methods doesn't show that they're right.", "quantities": [{"quantity": "the rock salt phase's energy over the wurtzite phase's, in meV per formula unit", "methods_and_checks": ["DFT, from structures that the learned potential PET-MAD proposed. Each semilocal functional has its own relaxations, and any other method is a single point on those of r²SCAN+rVV10. Rock salt's cations are always quasi-random. The nearest checks against measurements follow, for r²SCAN+rVV10. The dopant's share past which rock salt is lower than wurtzite, against where it first appears in films: 33% off on 4 values (mark 25%). This missed our marks. It's 49% against 35 to 40% in AlScN, 37% against 58% in ZnMgO, and 19% against 30% in AlCrN."], "members": [{"member": "Ti", "r²SCAN+rVV10": 249.8, "r²SCAN": 303.3, "PBEsol": 228.3, "LDA": 209.7, "HSE06": 309.0}, {"member": "Zr", "r²SCAN+rVV10": 202.7, "r²SCAN": 254.4, "PBEsol": 174.9, "LDA": 164.4, "HSE06": 246.8}, {"member": "Hf", "r²SCAN+rVV10": 179.7, "r²SCAN": 234.1, "PBEsol": 161.2, "LDA": 152.0, "HSE06": 227.4}, {"member": "Si", "r²SCAN+rVV10": 593.3, "r²SCAN": 639.2, "PBEsol": 520.9, "LDA": 521.1, "HSE06": 625.1}, {"member": "Ge", "r²SCAN+rVV10": 556.0, "r²SCAN": 607.6, "PBEsol": 510.8, "LDA": 511.4, "HSE06": 616.8}, {"member": "Sn", "r²SCAN+rVV10": 392.3, "r²SCAN": 445.4, "PBEsol": 379.6, "LDA": 379.2, "HSE06": 461.4}], "agreement": {"margin": 2.0, "all methods": {"on_each_member's_sign": {"agree": 6, "disagree": 0}, "on_each_pair's_order": {"agree": 15, "disagree": 0}}, "r²SCAN against r²SCAN+rVV10": {"on_each_member's_sign": {"agree": 6, "disagree": 0}, "on_each_pair's_order": {"agree": 15, "disagree": 0}, "mean_difference": 51.7, "mean_absolute_difference_as_percent_of_the_mean_size": 14.3, "mean_absolute_difference_in_changes_between_members_as_percent_of_their_mean_size": 1.5}, "PBEsol against r²SCAN+rVV10": {"on_each_member's_sign": {"agree": 6, "disagree": 0}, "on_each_pair's_order": {"agree": 15, "disagree": 0}, "mean_difference": -33.0, "mean_absolute_difference_as_percent_of_the_mean_size": 9.1, "mean_absolute_difference_in_changes_between_members_as_percent_of_their_mean_size": 11.8}, "LDA against r²SCAN+rVV10": {"on_each_member's_sign": {"agree": 6, "disagree": 0}, "on_each_pair's_order": {"agree": 15, "disagree": 0}, "mean_difference": -39.3, "mean_absolute_difference_as_percent_of_the_mean_size": 10.9, "mean_absolute_difference_in_changes_between_members_as_percent_of_their_mean_size": 10.6}, "HSE06 against r²SCAN+rVV10": {"on_each_member's_sign": {"agree": 6, "disagree": 0}, "on_each_pair's_order": {"agree": 15, "disagree": 0}, "mean_difference": 52.1, "mean_absolute_difference_as_percent_of_the_mean_size": 14.4, "mean_absolute_difference_in_changes_between_members_as_percent_of_their_mean_size": 7.6}}}, {"quantity": "the wurtzite phase's gap, in eV", "methods_and_checks": ["DFT, from structures that the learned potential PET-MAD proposed. Each semilocal functional has its own relaxations, and any other method is a single point on those of r²SCAN+rVV10. The gap counts a defect's level. The nearest checks against measurements follow. The HSE06 gap, against AlScN, AlBN, AlYN and ZnMgO films: 12% off on 13 values (mark 10%); the changes are 39% off; 7 of 8 go the right way. This missed our marks."], "members": [{"member": "Ti", "r²SCAN+rVV10": 1.78, "r²SCAN": 1.79, "PBEsol": 1.53, "LDA": 1.49, "HSE06": 2.65}, {"member": "Zr", "r²SCAN+rVV10": 2.21, "r²SCAN": 2.22, "PBEsol": 1.78, "LDA": 1.86, "HSE06": 2.96}, {"member": "Hf", "r²SCAN+rVV10": 2.12, "r²SCAN": 2.12, "PBEsol": 1.67, "LDA": 1.85, "HSE06": 2.87}, {"member": "Si", "r²SCAN+rVV10": 2.34, "r²SCAN": 2.33, "PBEsol": 1.82, "LDA": 2.04, "HSE06": 3.24}, {"member": "Ge", "r²SCAN+rVV10": 1.56, "r²SCAN": 1.55, "PBEsol": 1.09, "LDA": 1.28, "HSE06": 2.45}, {"member": "Sn", "r²SCAN+rVV10": 0.85, "r²SCAN": 0.86, "PBEsol": 0.46, "LDA": 0.59, "HSE06": 1.64}], "agreement": {"margin": 0.03, "all methods": {"on_each_member's_sign": {"agree": 6, "disagree": 0}, "on_each_pair's_order": {"agree": 14, "disagree": 0, "too_close_to_tell": 1}}, "r²SCAN against r²SCAN+rVV10": {"on_each_member's_sign": {"agree": 6, "disagree": 0}, "on_each_pair's_order": {"agree": 15, "disagree": 0}, "mean_difference": 0.00167, "mean_absolute_difference_as_percent_of_the_mean_size": 0.5, "mean_absolute_difference_in_changes_between_members_as_percent_of_their_mean_size": 1.7}, "PBEsol against r²SCAN+rVV10": {"on_each_member's_sign": {"agree": 6, "disagree": 0}, "on_each_pair's_order": {"agree": 15, "disagree": 0}, "mean_difference": -0.418, "mean_absolute_difference_as_percent_of_the_mean_size": 23.1, "mean_absolute_difference_in_changes_between_members_as_percent_of_their_mean_size": 16.5}, "LDA against r²SCAN+rVV10": {"on_each_member's_sign": {"agree": 6, "disagree": 0}, "on_each_pair's_order": {"agree": 14, "disagree": 0, "too_close_to_tell": 1}, "mean_difference": -0.292, "mean_absolute_difference_as_percent_of_the_mean_size": 16.1, "mean_absolute_difference_in_changes_between_members_as_percent_of_their_mean_size": 5.6}, "HSE06 against r²SCAN+rVV10": {"on_each_member's_sign": {"agree": 6, "disagree": 0}, "on_each_pair's_order": {"agree": 15, "disagree": 0}, "mean_difference": 0.825, "mean_absolute_difference_as_percent_of_the_mean_size": 45.6, "mean_absolute_difference_in_changes_between_members_as_percent_of_their_mean_size": 12.8}}}, {"quantity": "the barrier to uniform reversal by the layered hexagonal structure, in meV per formula unit", "methods_and_checks": ["DFT, from structures that the learned potential PET-MAD proposed. Each semilocal functional has its own relaxations, and any other method is a single point on those of r²SCAN+rVV10. A barrier is its top over the starting state, so it leaves out the larger climb from any lower structure on the way. Barriers have no measured values. The nearest checks against measurements follow, for r²SCAN+rVV10. The steepest slope of a uniform reversal's energy against its polarisation, in stress-free cells, against alloy films' coercive fields: 4.0 times as large on 9 values (mark 50%). This missed our marks. In clamped AlScN it's 6 times. Films switch by nuclei and moving walls. That slope's relative changes, against those of coercive fields: the changes are 39% off; 12 of 14 go the right way. This met our marks."], "members": [{"member": "Ti", "r²SCAN+rVV10": 143.8, "r²SCAN": 157.5, "PBEsol": 130.4, "LDA": 123.6, "HSE06": 158.0}, {"member": "Zr", "r²SCAN+rVV10": 119.9, "r²SCAN": 129.8, "PBEsol": 102.8, "LDA": 101.8, "HSE06": 123.5}, {"member": "Hf", "r²SCAN+rVV10": 115.5, "r²SCAN": 126.7, "PBEsol": 102.4, "LDA": 100.9, "HSE06": 121.8}, {"member": "Si", "r²SCAN+rVV10": 405.6, "r²SCAN": 414.6, "PBEsol": 370.9, "LDA": 377.4, "HSE06": 410.3}, {"member": "Ge", "r²SCAN+rVV10": 376.8, "r²SCAN": 386.6, "PBEsol": 351.0, "LDA": 359.1, "HSE06": 385.9}, {"member": "Sn", "r²SCAN+rVV10": 281.0, "r²SCAN": 290.4, "PBEsol": 268.9, "LDA": 276.0, "HSE06": 292.8}], "agreement": {"margin": 2.0, "all methods": {"on_each_member's_sign": {"agree": 6, "disagree": 0}, "on_each_pair's_order": {"agree": 14, "disagree": 0, "too_close_to_tell": 1}}, "r²SCAN against r²SCAN+rVV10": {"on_each_member's_sign": {"agree": 6, "disagree": 0}, "on_each_pair's_order": {"agree": 15, "disagree": 0}, "mean_difference": 10.5, "mean_absolute_difference_as_percent_of_the_mean_size": 4.4, "mean_absolute_difference_in_changes_between_members_as_percent_of_their_mean_size": 1.2}, "PBEsol against r²SCAN+rVV10": {"on_each_member's_sign": {"agree": 6, "disagree": 0}, "on_each_pair's_order": {"agree": 14, "disagree": 0, "too_close_to_tell": 1}, "mean_difference": -19.4, "mean_absolute_difference_as_percent_of_the_mean_size": 8.1, "mean_absolute_difference_in_changes_between_members_as_percent_of_their_mean_size": 6.6}, "LDA against r²SCAN+rVV10": {"on_each_member's_sign": {"agree": 6, "disagree": 0}, "on_each_pair's_order": {"agree": 14, "disagree": 0, "too_close_to_tell": 1}, "mean_difference": -17.3, "mean_absolute_difference_as_percent_of_the_mean_size": 7.2, "mean_absolute_difference_in_changes_between_members_as_percent_of_their_mean_size": 5.6}, "HSE06 against r²SCAN+rVV10": {"on_each_member's_sign": {"agree": 6, "disagree": 0}, "on_each_pair's_order": {"agree": 14, "disagree": 0, "too_close_to_tell": 1}, "mean_difference": 8.28, "mean_absolute_difference_as_percent_of_the_mean_size": 3.4, "mean_absolute_difference_in_changes_between_members_as_percent_of_their_mean_size": 3.3}}}, {"quantity": "the barrier on the lowest free path found, in meV per formula unit", "methods_and_checks": ["DFT, from structures that the learned potential PET-MAD proposed. Each semilocal functional has its own relaxations, and any other method is a single point on those of r²SCAN+rVV10. A barrier is its top over the starting state, so it leaves out the larger climb from any lower structure on the way. On a free path the rows of atoms needn't reverse in step, so its barrier depends on the cell's size. The main method is r²SCAN+rVV10. The other methods have only the saddle that is highest in the main one. Barriers have no measured values. The nearest checks against measurements follow, for r²SCAN+rVV10. The steepest slope of a uniform reversal's energy against its polarisation, in stress-free cells, against alloy films' coercive fields: 4.0 times as large on 9 values (mark 50%). This missed our marks. In clamped AlScN it's 6 times. Films switch by nuclei and moving walls. That slope's relative changes, against those of coercive fields: the changes are 39% off; 12 of 14 go the right way. This met our marks."], "members": [{"member": "Ti", "r²SCAN+rVV10": 84.4, "r²SCAN": 79.2, "PBEsol": 78.0, "LDA": 83.2, "HSE06": 75.6}, {"member": "Zr", "r²SCAN+rVV10": 69.5, "r²SCAN": 68.5, "PBEsol": 64.3, "LDA": 66.3, "HSE06": 67.2}, {"member": "Hf", "r²SCAN+rVV10": 71.5, "r²SCAN": 68.5, "PBEsol": 66.3, "LDA": 67.1, "HSE06": 66.5}, {"member": "Si", "r²SCAN+rVV10": 109.6, "r²SCAN": 105.3, "PBEsol": 103.5, "LDA": 108.8, "HSE06": 104.1}, {"member": "Ge", "r²SCAN+rVV10": 105.6, "r²SCAN": 101.1, "PBEsol": 99.6, "LDA": 105.0, "HSE06": 98.4}, {"member": "Sn", "r²SCAN+rVV10": 93.2, "r²SCAN": 87.7, "PBEsol": 87.5, "LDA": 93.2, "HSE06": 85.1}], "agreement": {"margin": 2.0, "all methods": {"on_each_member's_sign": {"agree": 6, "disagree": 0}, "on_each_pair's_order": {"agree": 14, "disagree": 0, "too_close_to_tell": 1}}, "r²SCAN against r²SCAN+rVV10": {"on_each_member's_sign": {"agree": 6, "disagree": 0}, "on_each_pair's_order": {"agree": 14, "disagree": 0, "too_close_to_tell": 1}, "mean_difference": -3.92, "mean_absolute_difference_as_percent_of_the_mean_size": 4.4, "mean_absolute_difference_in_changes_between_members_as_percent_of_their_mean_size": 9.4}, "PBEsol against r²SCAN+rVV10": {"on_each_member's_sign": {"agree": 6, "disagree": 0}, "on_each_pair's_order": {"agree": 14, "disagree": 0, "too_close_to_tell": 1}, "mean_difference": -5.77, "mean_absolute_difference_as_percent_of_the_mean_size": 6.5, "mean_absolute_difference_in_changes_between_members_as_percent_of_their_mean_size": 2.9}, "LDA against r²SCAN+rVV10": {"on_each_member's_sign": {"agree": 6, "disagree": 0}, "on_each_pair's_order": {"agree": 14, "disagree": 0, "too_close_to_tell": 1}, "mean_difference": -1.7, "mean_absolute_difference_as_percent_of_the_mean_size": 1.9, "mean_absolute_difference_in_changes_between_members_as_percent_of_their_mean_size": 9.7}, "HSE06 against r²SCAN+rVV10": {"on_each_member's_sign": {"agree": 6, "disagree": 0}, "on_each_pair's_order": {"agree": 14, "disagree": 0, "too_close_to_tell": 1}, "mean_difference": -6.15, "mean_absolute_difference_as_percent_of_the_mean_size": 6.9, "mean_absolute_difference_in_changes_between_members_as_percent_of_their_mean_size": 14.0}}}, {"quantity": "the polarisation that reverses by the layered hexagonal structure, in μC/cm²", "methods_and_checks": ["DFT, from structures that the learned potential PET-MAD proposed. Each semilocal functional has its own relaxations, and any other method is a single point on those of r²SCAN+rVV10. The nearest checks against measurements follow, for r²SCAN+rVV10. The polarisation, against the remanent one of AlScN, AlBN, AlYN, AlGdN, GaScN and ZnMgO films: 7% off on 15 values (mark 10%); the changes are 37% off; 6 of 6 go the right way. This met our marks."], "members": [{"member": "Ti", "r²SCAN+rVV10": 119.5, "r²SCAN": 118.6, "PBEsol": 118.8, "LDA": 121.2}, {"member": "Zr", "r²SCAN+rVV10": 106.0, "r²SCAN": 106.8, "PBEsol": 105.8, "LDA": 106.2}, {"member": "Hf", "r²SCAN+rVV10": 109.3, "r²SCAN": 110.0, "PBEsol": 109.4, "LDA": 110.7}, {"member": "Si", "r²SCAN+rVV10": 133.7, "r²SCAN": 133.2, "PBEsol": 133.1, "LDA": 135.7}, {"member": "Ge", "r²SCAN+rVV10": 130.1, "r²SCAN": 129.6, "PBEsol": 129.5, "LDA": 132.1}, {"member": "Sn", "r²SCAN+rVV10": 121.5, "r²SCAN": 121.0, "PBEsol": 121.1, "LDA": 123.5}], "agreement": {"margin": 0.3, "all methods": {"on_each_member's_sign": {"agree": 6, "disagree": 0}, "on_each_pair's_order": {"agree": 15, "disagree": 0}}, "r²SCAN against r²SCAN+rVV10": {"on_each_member's_sign": {"agree": 6, "disagree": 0}, "on_each_pair's_order": {"agree": 15, "disagree": 0}, "mean_difference": -0.15, "mean_absolute_difference_as_percent_of_the_mean_size": 0.5, "mean_absolute_difference_in_changes_between_members_as_percent_of_their_mean_size": 6.0}, "PBEsol against r²SCAN+rVV10": {"on_each_member's_sign": {"agree": 6, "disagree": 0}, "on_each_pair's_order": {"agree": 15, "disagree": 0}, "mean_difference": -0.4, "mean_absolute_difference_as_percent_of_the_mean_size": 0.4, "mean_absolute_difference_in_changes_between_members_as_percent_of_their_mean_size": 2.7}, "LDA against r²SCAN+rVV10": {"on_each_member's_sign": {"agree": 6, "disagree": 0}, "on_each_pair's_order": {"agree": 15, "disagree": 0}, "mean_difference": 1.55, "mean_absolute_difference_as_percent_of_the_mean_size": 1.3, "mean_absolute_difference_in_changes_between_members_as_percent_of_their_mean_size": 5.5}}}]}